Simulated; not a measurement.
{"series": "Exchange of X in MnX2 with H2O, in the gas", "what_changes": "the ligand X", "about": "These values are gathered from the members' own records, and the series may have further members that aren't given here. A pair of members is compared in the methods that have both. The methods disagree on it if two put it in opposite orders, each by more than any stated margin, and it's otherwise too close to tell if one is within that margin. Signs are counted likewise. A percentage is null where the mean size is within the margin. Agreement between methods doesn't show that they're right.", "quantities": [{"quantity": "the reaction's enthalpy at 298 K, in kJ/mol", "methods_and_checks": ["Single points, in Gaussian bases, on PBE0-D3(BJ) structures, with shared vibrational and spin–orbit terms. CCSD(T) is in a triple-zeta basis, with MP2's correction to quadruple zeta. A member may never have been made. The check that follows covers only the members that are marked as within it. On 30 measured exchange enthalpies (nearly all the mean, per ligand, of replacing all of a centre's halides, methyls or hydrides with HF or water), ωB97M-V is off by a mean of 5 kJ/mol (11%), and passes the marks that were set beforehand."], "members": [{"member": "MnCp2 (X = Cp)", "note": "The methods disagree on the spin of MnCp2: the doublet is lower in r²SCAN-D4 and ωB97M(2). Every value is for the sextet. ", "ωB97M-V": 39.9, "PBE0-D3(BJ)": 36.5, "r²SCAN-D4": 30.0, "ωB97M(2)": 39.8, "CCSD(T)": 37.4}, {"member": "Mn(EtCp)2 (X = EtCp, ethylcyclopentadienyl)", "note": "Without the double hybrid the functionals' values of the reaction energy still span 46 kJ/mol, and no CCSD(T) decides between them. The methods disagree on the spin of Mn(EtCp)2: the sextet is lower in PBE0-D3(BJ). Every value is for the doublet. Its own record has more doubts.", "ωB97M-V": 45.2, "PBE0-D3(BJ)": 11.6, "r²SCAN-D4": 57.1, "ωB97M(2)": 153.5}, {"member": "Mn(acac)2 (X = acac, acetylacetonato)", "ωB97M-V": 109.0, "PBE0-D3(BJ)": 102.2, "r²SCAN-D4": 100.0, "ωB97M(2)": 108.7}, {"member": "Mn(hfac)2 (X = hfac, hexafluoroacetylacetonato)", "ωB97M-V": 125.0, "PBE0-D3(BJ)": 119.9, "r²SCAN-D4": 118.1, "ωB97M(2)": 124.7}, {"member": "Mn(Me-amd)2 (X = Me-amd, N,N'-dimethylacetamidinato)", "ωB97M-V": 41.8, "PBE0-D3(BJ)": 42.5, "r²SCAN-D4": 38.1, "ωB97M(2)": 44.3, "CCSD(T)": 51.5}, {"member": "Mn(iPr-amd)2 (X = iPr-amd, N,N'-diisopropylacetamidinato)", "ωB97M-V": 53.7, "PBE0-D3(BJ)": 53.6, "r²SCAN-D4": 48.2, "ωB97M(2)": 56.4}], "agreement": {"margin": 4.0, "all methods": {"on_each_member's_sign": {"agree": 6, "disagree": 0}, "on_each_pair's_order": {"agree": 9, "disagree": 5, "too_close_to_tell": 1}}, "PBE0-D3(BJ) against ωB97M-V": {"on_each_member's_sign": {"agree": 6, "disagree": 0}, "on_each_pair's_order": {"agree": 12, "disagree": 1, "too_close_to_tell": 2}, "mean_difference": -8.05, "mean_absolute_difference_as_percent_of_the_mean_size": 12.0, "mean_absolute_difference_in_changes_between_members_as_percent_of_their_mean_size": 30.4}, "r²SCAN-D4 against ωB97M-V": {"on_each_member's_sign": {"agree": 6, "disagree": 0}, "on_each_pair's_order": {"agree": 12, "disagree": 1, "too_close_to_tell": 2}, "mean_difference": -3.85, "mean_absolute_difference_as_percent_of_the_mean_size": 11.3, "mean_absolute_difference_in_changes_between_members_as_percent_of_their_mean_size": 19.9}, "ωB97M(2) against ωB97M-V": {"on_each_member's_sign": {"agree": 6, "disagree": 0}, "on_each_pair's_order": {"agree": 10, "disagree": 3, "too_close_to_tell": 2}, "mean_difference": 18.8, "mean_absolute_difference_as_percent_of_the_mean_size": 27.5, "mean_absolute_difference_in_changes_between_members_as_percent_of_their_mean_size": 87.3}, "CCSD(T) against ωB97M-V": {"on_each_member's_sign": {"agree": 2, "disagree": 0}, "on_each_pair's_order": {"agree": 0, "disagree": 0, "too_close_to_tell": 1}, "mean_difference": 3.6, "mean_absolute_difference_as_percent_of_the_mean_size": 14.9, "mean_absolute_difference_in_changes_between_members_as_percent_of_their_mean_size": null}}}, {"quantity": "the saddle point's enthalpy over the separate reactants at 298 K, in kJ/mol", "methods_and_checks": ["Single points, in Gaussian bases, on PBE0-D3(BJ) structures, with shared vibrational and spin–orbit terms. CCSD(T) is in a triple-zeta basis, with MP2's correction to quadruple zeta. A member may never have been made. The check that follows covers only the members that are marked as within it. A check on 9 measured activation energies (of β-hydride elimination from alkyls of B, Al and Ga, and of the decay of SiH4, Si2H6 and GeH4) missed its marks, as only 5 gave a saddle in PBE0. With ωB97M-V added for such saddles, 9 of the same cases give one, and ωB97M-V is off by a mean of 10 kJ/mol (6.3%), and most on Si2H6, whose saddle lies under its products. Its changes between like molecules are 83% off, and too few are clear for a verdict. Any complex of the two reactants isn't calculated here. Where a Lewis acid meets a base such as NH3 or H2O, the barrier from their complex can be higher by 100 kJ/mol or more."], "members": [{"member": "MnCp2 (X = Cp)", "note": "In enthalpy the saddle lies below the separate products, so parting those takes more than this barrier. The methods disagree on the spin of MnCp2: the doublet is lower in r²SCAN-D4 and ωB97M(2). Every value is for the sextet. ", "ωB97M-V": 35.7, "PBE0-D3(BJ)": 23.2, "r²SCAN-D4": 11.8, "ωB97M(2)": 39.1, "CCSD(T)": 37.2}, {"member": "Mn(EtCp)2 (X = EtCp, ethylcyclopentadienyl)", "note": "The saddle is a doublet, and leads to products of that spin or to their complex. Reaching the sextet product needs a change of spin, and a saddle in that spin may lie lower. Without the double hybrid the functionals' values of the reaction energy still span 46 kJ/mol, and no CCSD(T) decides between them. The methods disagree on the spin of Mn(EtCp)2: the sextet is lower in PBE0-D3(BJ). Every value is for the doublet. Its own record has more doubts.", "ωB97M-V": 155.2, "PBE0-D3(BJ)": 144.8, "r²SCAN-D4": 124.0, "ωB97M(2)": 183.1}], "agreement": {"margin": 4.0, "all methods": {"on_each_member's_sign": {"agree": 2, "disagree": 0}, "on_each_pair's_order": {"agree": 1, "disagree": 0}}, "PBE0-D3(BJ) against ωB97M-V": {"on_each_member's_sign": {"agree": 2, "disagree": 0}, "on_each_pair's_order": {"agree": 1, "disagree": 0}, "mean_difference": -11.4, "mean_absolute_difference_as_percent_of_the_mean_size": 12.0, "mean_absolute_difference_in_changes_between_members_as_percent_of_their_mean_size": 1.8}, "r²SCAN-D4 against ωB97M-V": {"on_each_member's_sign": {"agree": 2, "disagree": 0}, "on_each_pair's_order": {"agree": 1, "disagree": 0}, "mean_difference": -27.5, "mean_absolute_difference_as_percent_of_the_mean_size": 28.9, "mean_absolute_difference_in_changes_between_members_as_percent_of_their_mean_size": 6.1}, "ωB97M(2) against ωB97M-V": {"on_each_member's_sign": {"agree": 2, "disagree": 0}, "on_each_pair's_order": {"agree": 1, "disagree": 0}, "mean_difference": 15.7, "mean_absolute_difference_as_percent_of_the_mean_size": 16.4, "mean_absolute_difference_in_changes_between_members_as_percent_of_their_mean_size": 20.5}}}]}